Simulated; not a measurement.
{"formula": "Ba3OTe2", "space_group": "Pnma", "property": "relaxed structure and formation energy", "method": {"name": "r²SCAN+rVV10", "program": "dft", "known_error": "On compounds with a large volume per atom in our tests, it missed measured formation enthalpies by 0.06 eV per atom and volumes by 1.7% on average. Its competing phases and elements may have used any of our builds. Put on one zero, their energies agreed within 0.13 meV per atom in nine of ten, but about one magnetic run in fifty ended in another state."}, "notes": ["A learned potential took the relaxation's first steps, and DFT finished it. No distortion of lower symmetry was looked for, except any that an order of spins or orbitals brings, so the crystal may be unstable against one.", "The values with spin–orbit coupling rest on a further run, with no atom moved. All the others leave it out.", "The hull is built from a list of measured and predicted phases of these elements, in the same method. Most of those were relaxed by a learned potential and then loosely by DFT, which in a few left the potential's cell as it was.", "A label such as Ba1 counts that element's sites, in the structure's order.", "The formation energy is relative to bcc Ba, O₂ molecules and trigonal Te.", "Our list of phases has no other structure of this formula, so none was compared.", "The gap in r²SCAN+rVV10 is typically 20 to 30% too narrow, by our tests.", "With spin–orbit coupling a gap in r²SCAN+rVV10 is usually too narrow, so it needn't be nearer the real one than the gap without."], "caution": "Some of these results are doubtful; see the notes after them.", "structure": {"cell": {"a": 9.733, "b": 4.755, "c": 18.842}, "sites": [["Ba", "4c", 0.0188, 0.25, 0.1045], ["Ba", "4c", 0.1441, 0.25, 0.573], ["Ba", "4c", 0.3225, 0.25, 0.7631], ["O", "4c", 0.3669, 0.25, 0.6333], ["Te", "4c", 0.249, 0.25, 0.9523], ["Te", "4c", 0.4201, 0.25, 0.2118]], "relaxed_in": "r²SCAN+rVV10", "before_relaxation": {"source": "a calculated one from the Alexandria database", "space_group": "Pnma", "cell": {"a": 9.938, "b": 4.786, "c": 19.151}, "sites": [["Ba", "4c", 0.0162, 0.25, 0.1041], ["Ba", "4c", 0.1458, 0.25, 0.5735], ["Ba", "4c", 0.3225, 0.25, 0.7631], ["O", "4c", 0.3679, 0.25, 0.6336], ["Te", "4c", 0.2496, 0.25, 0.9538], ["Te", "4c", 0.4217, 0.25, 0.2133]]}}, "values": {"formation_energy_eV_per_atom": -2.337, "energy_above_hull_meV_per_atom": 47, "cohesive_energy_eV_per_atom": 4.76, "band_gap_eV": 2.03, "gap_is_direct": true, "least_direct_gap_eV": 2.03, "density_g_per_cm3": 5.2, "volume_Å3_per_atom": 36.33, "magnetic_order": "none", "formation_energy_with_spin_orbit_eV_per_atom": -2.333, "band_gap_with_spin_orbit_eV": 1.88, "least_direct_gap_with_spin_orbit_eV": 1.88, "dimensions_of_bonding": 3, "is_polar": false, "nearest_neighbours_Å": {"Ba–O": 2.45, "Ba–Te": 3.45}, "neighbours": {"Ba1": "2 O at 2.68 Å (125° apart) and 4 Te (1 at 3.59, 1 at 3.64 and 2 at 3.69 Å) [1 more Te at 4.40 Å]", "Ba2": "1 O at 2.45 Å and 5 Te (2 at 3.45, 2 at 3.59 and 1 at 3.87 Å) [BaOTe₅ octahedron, uneven bonds, angles 79 to 103°]", "Ba3": "1 O at 2.48 Å and 5 Te (4 at 3.49 and 1 at 3.64 Å) [BaOTe₅ octahedron, angles 81 to 98°]", "O": "4 Ba (1 at 2.45, 1 at 2.48 and 2 at 2.68 Å)", "Te1": "7 Ba at 3.45 to 3.87 Å", "Te2": "7 Ba (4 at 3.49 and 3 at 3.59 Å)"}, "shortest_distances_of_other_pairs_Å": {"Ba–Ba": 3.98}, "lowest_mixture_of_other_formulas": [{"formula": "Ba2OTe", "space_group": "P4/nmm", "share_of_atoms": 0.667, "formation_energy_eV_per_atom": -2.519, "structure_is_from": "the Materials Project"}, {"formula": "BaTe", "space_group": "Fm-3m", "share_of_atoms": 0.333, "formation_energy_eV_per_atom": -2.114, "structure_is_from": "the Materials Project"}], "energy_above_that_mixture_meV_per_atom": 47}, "notes_on_the_results": {"notes": ["Through its 2 O and 4 Te, Ba1 shares edges with 11 Ba, and corners with 8 Ba (Ba–Te–Ba 132 to 153°). Through its 1 O and 5 Te, Ba2 shares faces with 2 Ba, edges with 7 Ba, and corners with 13 Ba (Ba–Te–Ba 122 to 148°). Through its 1 O and 5 Te, Ba3 shares faces with 2 Ba, edges with 8 Ba, and corners with 11 Ba (Ba–Te–Ba 122 to 156°).", "The relaxed crystal is itself among the listed phases, one from Alexandria.", "No moments survive from a start with parallel spins.", "The band gap is direct, at Γ.", "Its band edges weren't searched for again with spin–orbit coupling, so its gap with that may be too wide."]}, "run_times": {"relaxation_and_ground_state": ["The learned potential PET-MAD, first guess at the structure, which DFT may not use (24 atoms): 13 s on 4 vCPUs (Intel Xeon).", "r²SCAN+rVV10 single point, 2 runs (24 atoms): 29 s (12 k-points, spin-polarised) and 30 s (8 k-points) on 4 vCPUs.", "r²SCAN+rVV10 relaxation, 2 runs (24 atoms): 53 s (12 k-points, 6 steps) and 2.0 min (40 k-points, 2 steps) on 4 vCPUs (Intel Xeon).", "r²SCAN+rVV10 single point with band energies (24 atoms, 12 k-points, bands at 36 k-points): 3 s on one H100 GPU.", "r²SCAN+rVV10 single point with band energies (24 atoms, 12 k-points, bands at 4 k-points): 15 s on 4 vCPUs (AMD EPYC 9R45).", "r²SCAN+rVV10+SOC single point with band energies (24 atoms, 8 k-points, bands at 12 k-points): 4 s on one H100 GPU.", "Together these used 17 vCPU-minutes and 7 s of an H100."]}}